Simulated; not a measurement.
{"series": "CC(O)O*, on the clean faces of conductors", "what_changes": "the face", "about": "These values are gathered from the members' own records, and the series may have further members that aren't given here. A pair of members is compared in the methods that have both. The methods disagree on it if two put it in opposite orders, each by more than any stated margin, and it's otherwise too close to tell if one is within that margin. Signs are counted likewise. A percentage is null where the mean size is within the margin. Agreement between methods doesn't show that they're right.", "quantities": [{"quantity": "the energy of 2 CH4(g) + 2 H2O(g) → CC(O)O* + 6 H2(g), in eV", "methods_and_checks": ["Plane-wave PAW DFT. rev-vdW-DF2 made the structures and vibrations, from starts that learned potentials proposed, and r²SCAN+rVV10, optB88-vdW and RPBE are single points on those structures. optB88-vdW is close kin to rev-vdW-DF2, so their agreement shows little, and RPBE has no dispersion, so it binds large fragments too weakly. A star marks what is adsorbed. Each fragment is alone in its cell on a clean face, where a film that grows is crowded and rough. Energies are electronic, with no zero-point energy unless they say so. Against 9 binding energies of H, O and small molecules on Ru, Rh and Ir, derived from measurements, the mean absolute error was 0.33 eV (29% of the mean size) in rev-vdW-DF2, 0.49 (43%) in r²SCAN+rVV10, 0.33 (29%) in optB88-vdW and 0.29 (25%) in RPBE. In rev-vdW-DF2, all of them were too strong. RPBE's error is mostly that of NH₃ and two alkanes, which it binds too weakly or not at all. In rev-vdW-DF2, 7 differences between them of over 0.2 eV (0.61 on average) were 25% off, and 100% had the right sign. So rev-vdW-DF2 missed our pass mark (0.2 eV and 25%, with differences under 50% off and 85% right in sign). Trends between faces are barely tested. No measured case had a halogen, a precursor or a large ligand, or was on Mo or a compound. No measured case had B, Si, P, a bare cluster or a C–C scission, and the error in an energy of formation grows with each atom."], "members": [{"member": "Cu(111)", "rev-vdW-DF2": 5.3, "r²SCAN+rVV10": 5.57, "optB88-vdW": 5.18, "RPBE": 6.22}, {"member": "Ir(100)", "rev-vdW-DF2": 3.07, "r²SCAN+rVV10": 3.39, "optB88-vdW": 3.05, "RPBE": 4.02}, {"member": "Ir(111)", "rev-vdW-DF2": 3.41, "r²SCAN+rVV10": 3.7, "optB88-vdW": 3.37, "RPBE": 4.37}, {"member": "Ir(211)", "rev-vdW-DF2": 2.66, "r²SCAN+rVV10": 2.84, "optB88-vdW": 2.65, "RPBE": 3.83}, {"member": "Mo(110)", "rev-vdW-DF2": 1.79, "r²SCAN+rVV10": 2.01, "optB88-vdW": 1.72, "RPBE": 3.13}, {"member": "Mo(321)", "rev-vdW-DF2": 0.85, "r²SCAN+rVV10": 1.06, "optB88-vdW": 0.81, "RPBE": 2.2}, {"member": "Pt(111)", "rev-vdW-DF2": 3.96, "r²SCAN+rVV10": 4.2, "optB88-vdW": 3.92, "RPBE": 4.93}, {"member": "Rh(100)", "rev-vdW-DF2": 3.1, "r²SCAN+rVV10": 3.39, "optB88-vdW": 3.06, "RPBE": 4.05}, {"member": "Rh(211)", "rev-vdW-DF2": 2.6, "r²SCAN+rVV10": 2.78, "optB88-vdW": 2.56, "RPBE": 3.76}, {"member": "Ru(0001)", "rev-vdW-DF2": 2.92, "r²SCAN+rVV10": 3.22, "optB88-vdW": 2.86, "RPBE": 3.89}, {"member": "Ru(10-15)", "rev-vdW-DF2": 1.75, "r²SCAN+rVV10": 1.94, "optB88-vdW": 1.75, "RPBE": 3.02}], "agreement": {"margin": 0.05, "all methods but RPBE": {"on_each_member's_sign": {"agree": 11, "disagree": 0}, "on_each_pair's_order": {"agree": 53, "disagree": 0, "too_close_to_tell": 2}}, "all methods": {"on_each_member's_sign": {"agree": 11, "disagree": 0}, "on_each_pair's_order": {"agree": 53, "disagree": 0, "too_close_to_tell": 2}}, "r²SCAN+rVV10 against rev-vdW-DF2": {"on_each_member's_sign": {"agree": 11, "disagree": 0}, "on_each_pair's_order": {"agree": 53, "disagree": 0, "too_close_to_tell": 2}, "mean_difference": 0.245, "mean_absolute_difference_as_percent_of_the_mean_size": 8.6, "mean_absolute_difference_in_changes_between_members_as_percent_of_their_mean_size": 4.5}, "optB88-vdW against rev-vdW-DF2": {"on_each_member's_sign": {"agree": 11, "disagree": 0}, "on_each_pair's_order": {"agree": 53, "disagree": 0, "too_close_to_tell": 2}, "mean_difference": -0.0436, "mean_absolute_difference_as_percent_of_the_mean_size": 1.5, "mean_absolute_difference_in_changes_between_members_as_percent_of_their_mean_size": 2.6}, "RPBE against rev-vdW-DF2": {"on_each_member's_sign": {"agree": 11, "disagree": 0}, "on_each_pair's_order": {"agree": 53, "disagree": 0, "too_close_to_tell": 2}, "mean_difference": 1.09, "mean_absolute_difference_as_percent_of_the_mean_size": 38.2, "mean_absolute_difference_in_changes_between_members_as_percent_of_their_mean_size": 14.1}}}]}